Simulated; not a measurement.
{"formula": "Ti3NbMn", "space_group": "C2/m", "property": "magnetic ground state among collinear orders", "method": {"name": "r²SCAN", "program": "dft", "known_error": "On metals of V to Ni other than oxides and halides in our tests, it told rightly whether a magnet has a net moment or is an antiferromagnet in 82 of 96, made strong magnets' net moments 14% too large on average, and gave moments to 13 of 22 that have no magnetic order. Its competing phases and elements may have used any of our builds. Put on one zero, their energies agreed within 0.13 meV per atom in nine of ten, but about one magnetic run in fifty ended in another state."}, "values": {"magnetic_order": "none", "kind_of_order_is_decided_in_this_method": true, "net_moment_μB_per_formula_unit": 0.0}, "structure": {"cell": {"a": 15.655, "b": 3.02, "c": 6.842, "beta": 102.89}, "sites": [["Ti", "4i", 0.003, 0, 0.207], ["Ti", "4i", 0.1853, 0, 0.8823], ["Ti", "4i", 0.1983, 0, 0.3199], ["Nb", "4i", 0.4032, 0, 0.4548], ["Mn", "4i", 0.3989, 0, 0.9408]], "relaxed_in": "r²SCAN", "starting_structure": "a calculated one from the Alexandria database"}, "ground_state": {"method": "r²SCAN", "program": "dft", "energy_above_hull_meV_per_atom": 42}, "notes_on_the_results": {"notes": ["No lower state came from starting with parallel or opposed spins."]}}